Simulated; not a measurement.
{"formula": "MgNi4Cu", "space_group": "F-43m", "property": "magnetocrystalline anisotropy and orbital moments", "method": {"name": "r²SCAN with spin–orbit coupling, by second variation with a local stand-in for r²SCAN's exchange–correlation kernel in the spins' response", "program": "dft", "known_error": "We haven't tested its orbital moments against measurements."}, "notes": ["Orbital moments are means over a site's atoms, within atomic spheres, in second variation, and positive where parallel to the atom's spin.", "The finest k-mesh has 512 points, with 52 empty bands and a smearing of 0.1 eV."], "caution": "The crystal's structure or ground state is in some doubt; see the notes after the results.", "structure": {"cell": {"a": 6.607}, "sites": [["Mg", "4a", 0, 0, 0], ["Ni", "16e", 0.6247, 0.6247, 0.6247], ["Cu", "4c", 0.25, 0.25, 0.25]], "relaxed_in": "r²SCAN", "starting_structure": "a calculated one from the Alexandria database"}, "values": {"anisotropy_constant_MJ_per_m3": null, "spin_magnetisation_T": 0.24, "orbital_moments_μB": {"spins along a": {"Ni": 0.029}}}, "ground_state": {"method": "r²SCAN", "program": "dft", "energy_above_hull_meV_per_atom": 87, "magnetic_order": "ferromagnetic", "kind_of_order_is_decided_in_this_method": false}, "notes_on_the_results": {"notes": ["Spin–orbit coupling is added to the collinear state by second variation. In r²SCAN the spin moments within atomic spheres are Ni 0.41 μB.", "The crystal and its order are cubic, so to second order in the coupling no direction is favoured. The fourth-order constant that is left isn't calculated. In a metal it is usually some hundredths of a MJ/m³, but can be much more where an atom has a large orbital moment.", "The remaining notes are on the crystal's structure and ground state.", "The magnetic order is undecided, since the lowest states are too close to rank with confidence. DFT often gives a metal weak moments that the real one lacks, so this one's may not be real."]}, "run_times": {"this_property": ["r²SCAN single point with force-theorem magnetic anisotropy (6 atoms, 8×8×8 k-mesh, spin-polarised): 48 s on 4 vCPUs (AMD EPYC)."]}}